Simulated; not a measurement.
{"formula": "Cr4OF11", "space_group": "P1", "property": "electronic permittivity and Born charges", "method": {"name": "HSE06 perturbation theory, with the ions held, on the structure from r²SCAN+U (U = 1 eV on Cr), in its magnetic order", "program": "dft", "known_error": "In our tests of HSE06 on 15 magnetic insulators, beside four in which it gave no value or didn't finish, the electronic permittivity was typically 6% from the measured one, and no crystal's mean error was much over 10%, except in two compounds of Eu, whose values were 20 and 51% too high."}, "notes": ["The indices and the reflectance, at normal incidence, hold well below the gap and above the vibrations, and the polarisability is by Clausius and Mossotti's relation. A single permittivity is a mean over directions, and the single index and the reflectance follow from the mean electronic permittivity. The principal indices are listed lowest first, and the birefringence is their spread.", "Tensors have x along a and y in the plane of a and b, and a Born tensor is that of the atom at its site's listed position, with a row for each direction of the field. An element's sites are numbered in the structure's order.", "The structure's stability wasn't tested in HSE06.", "The remaining notes are on the crystal's structure and ground state.", "In our tests on five chlorides and bromides, the gap in r²SCAN with a U was up to 1.5 eV too narrow. We have tested no fluoride, whose gap may be several eV too narrow.", "r²SCAN+U can choose the wrong magnetic order, or give one to a crystal that really has none."], "caution": "Some of these results are doubtful; see the notes after them.", "values": {"electronic_permittivity": 2.97, "refractive_index": 1.72, "principal_refractive_indices": [1.634, 1.647, 1.877], "birefringence": 0.243, "reflectance_below_the_gap": 0.07, "electronic_polarisability_Å3_per_formula_unit": 17.3, "electronic_permittivity_tensor": [[3.04, 0.26, -0.31], [0.26, 2.93, -0.25], [-0.31, -0.25, 2.94]], "born_charges_e": [{"site": "Cr1", "mean": 2.96, "tensor": [[2.53, -0.46, 1.04], [-0.84, 3.41, 0.33], [0.11, 0.2, 2.95]]}, {"site": "Cr2", "mean": 3.08, "tensor": [[3.3, -0.42, 0.47], [-0.04, 3.61, 0.59], [0.78, 0.23, 2.34]]}, {"site": "Cr3", "mean": 3.69, "tensor": [[3.55, 0.19, 0.08], [-0.06, 3.66, -0.34], [-0.58, -0.1, 3.85]]}, {"site": "Cr4", "mean": 3.59, "tensor": [[3.26, -0.15, -0.8], [0.04, 3.67, -0.32], [0.53, -0.09, 3.85]]}, {"site": "O", "mean": -0.01, "tensor": [[0.16, 0.5, -0.52], [0.51, -0.28, -0.36], [-0.49, -0.34, 0.08]]}, {"site": "F1", "mean": -1.2, "tensor": [[-1.3, 0.51, -0.53], [0.64, -0.99, 0.55], [-0.75, 0.52, -1.33]]}, {"site": "F2", "mean": -1.16, "tensor": [[-0.57, -0.56, -0.42], [-0.04, -2.27, -1.12], [-0.07, -0.4, -0.66]]}, {"site": "F3", "mean": -1.16, "tensor": [[-0.59, 0.19, 0.11], [0.03, -1.63, -0.8], [-0.02, -1.05, -1.26]]}, {"site": "F4", "mean": -1.38, "tensor": [[-1.61, -0.71, 0.9], [-0.72, -1.07, 0.63], [0.87, 0.6, -1.45]]}, {"site": "F5", "mean": -1.17, "tensor": [[-1.17, 0.49, -0.49], [0.72, -1.02, 0.6], [-0.77, 0.56, -1.32]]}, {"site": "F6", "mean": -1.27, "tensor": [[-1.48, -0.64, 0.79], [-0.65, -0.99, 0.56], [0.75, 0.53, -1.33]]}, {"site": "F7", "mean": -1.12, "tensor": [[-1.96, 0.87, -1.08], [0.33, -0.68, 0.13], [-0.33, 0.13, -0.71]]}, {"site": "F8", "mean": -1.18, "tensor": [[-0.62, 0.12, 0.14], [0.01, -1.68, -0.75], [0.01, -0.94, -1.26]]}, {"site": "F9", "mean": -1.13, "tensor": [[-0.61, 0.31, 0.16], [0.05, -1.57, -0.77], [0.03, -1.0, -1.22]]}, {"site": "F10", "mean": -1.16, "tensor": [[-1.2, 0.48, -0.64], [0.74, -1.04, 0.53], [-0.87, 0.59, -1.24]]}, {"site": "F11", "mean": -1.39, "tensor": [[-1.7, -0.73, 0.77], [-0.72, -1.16, 0.54], [0.81, 0.57, -1.3]]}]}, "structure": {"cell": {"a": 4.885, "b": 5.218, "c": 8.517, "alpha": 73.73, "beta": 89.5, "gamma": 62.49}, "sites": [["Cr", "1a", 0, 0, 0], ["Cr", "1a", 0.2333, 0.4691, 0.7656], ["Cr", "1a", 0.487, 0.9806, 0.5075], ["Cr", "1a", 0.7405, 0.4873, 0.2545], ["O", "1a", 0.1828, 0.2342, 0.9477], ["F", "1a", 0.1807, 0.233, 0.3164], ["F", "1a", 0.2448, 0.7353, 0.8795], ["F", "1a", 0.2282, 0.2319, 0.633], ["F", "1a", 0.297, 0.7278, 0.5702], ["F", "1a", 0.2993, 0.7362, 0.1935], ["F", "1a", 0.6782, 0.2349, 0.4465], ["F", "1a", 0.6791, 0.2365, 0.8133], ["F", "1a", 0.7454, 0.7346, 0.3816], ["F", "1a", 0.7362, 0.2358, 0.1288], ["F", "1a", 0.7976, 0.7318, 0.6991], ["F", "1a", 0.8038, 0.7405, 0.0645]], "relaxed_in": "r²SCAN+U (U = 1 eV on Cr)", "starting_structure": "a calculated one from the Alexandria database"}, "ground_state": {"method": "r²SCAN+U", "program": "dft", "energy_above_hull_meV_per_atom": 28, "magnetic_order": "ferromagnetic", "kind_of_order_is_decided_in_this_method": false}, "notes_on_the_results": {"notes": ["Where the gap without exact exchange is narrow or closed, as it is here, HSE06's electronic permittivity can be far off.", "The remaining notes are on the crystal's structure and ground state.", "The magnetic order is undecided, since the lowest states are too close to rank with confidence."]}, "run_times": {"this_property": ["HSE06 single point (16 atoms, 60 k-points, spin-polarised): 12 min on 16 vCPUs (AMD EPYC).", "HSE06 DFPT permittivity and Born charges with their ground state (16 atoms, 60 k-points, further k-points of its own for the field's response, spin-polarised): 7.4 min on 32 vCPUs (AMD EPYC).", "Together these used 7.1 vCPU-hours."]}}